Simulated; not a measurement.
{"formula": "Rb2TlMn2Cl7", "space_group": "I4/mmm", "property": "Bader charges", "method": {"name": "r²SCAN+U+rVV10 (U = 1.7 eV on Mn), with Bader's analysis of the density", "program": "our DFT code", "known_error": "In our tests on over 100 crystals, our DFT code's and VASP's mean charges of an element differed by 0.01 e in the median, and by about 0.3 e at most, in perchlorates, where our DFT code's match a calculation with all the electrons."}, "notes": ["Sites are numbered by element in the order of the structure's list, and are given only where an element's atoms differ by 0.05 e or more.", "A Bader charge is not an oxidation state: in a salt it's usually smaller, and in an alloy it also counts how the atoms share the space.", "Our own script averages the atoms' charges, and gives any maximum of the density on a bond between two like atoms of a non-metal or metalloid to those atoms.", "The values leave out spin–orbit coupling.", "The remaining notes are on the crystal's structure and ground state.", "In our tests on five chlorides and bromides, the gap in r²SCAN with a U was up to 1.5 eV too narrow.", "With spin–orbit coupling a gap in r²SCAN+U+rVV10 is usually too narrow, so it needn't be nearer the real one than the gap without.", "r²SCAN+U+rVV10 can choose the wrong magnetic order, or give one to a crystal that really has none."], "values": {"mean_charges_e": {"Rb": 0.87, "Tl": 0.8, "Mn": 1.46, "Cl": -0.78}, "charges_of_unlike_sites_e": {"Cl1": -0.76, "Cl2": -0.81, "Cl3": -0.77}, "mean_basin_volumes_Å3": {"Rb": 28.1, "Tl": 30.4, "Mn": 10.8, "Cl": 30.2}}, "structure": {"cell": {"a": 5.003, "c": 25.943}, "sites": [["Rb", "4e", 0, 0, 0.1812], ["Tl", "2a", 0, 0, 0], ["Mn", "4e", 0, 0, 0.4022], ["Cl", "2b", 0, 0, 0.5], ["Cl", "4e", 0, 0, 0.306], ["Cl", "8g", 0, 0.5, 0.0938]], "relaxed_in": "r²SCAN+U+rVV10 (U = 1.7 eV on Mn)", "starting_structure": "a calculated one from the Alexandria database"}, "ground_state": {"method": "r²SCAN+U+rVV10", "program": "our DFT code", "energy_above_hull_meV_per_atom": 8, "magnetic_order": "antiferromagnetic"}, "run_times": {"this_property": ["Our DFT code, r²SCAN+U+rVV10 single point with Bader charges (24 atoms, 64 k-points, spin-polarised): 82 s on 16 vCPUs (Intel Xeon)."]}}